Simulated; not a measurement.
{"formula": "Sr3MgSi2O8", "space_group": "P-3m1", "property": "electric field gradients and quadrupole couplings", "method": {"name": "r²SCAN", "program": "dft", "known_error": "In our tests on 74 crystals, 83 quadrupole couplings of various elements lay typically 10% from the measured ones, and within 25% four times in five, though small ones can be far off."}, "notes": ["The gradients are for atoms at rest. Vzz is the tensor's principal value of largest size. A coupling is the size of eQVzz/h, for the isotope's tabulated quadrupole moment Q (Stone, IAEA, INDC(NDS)-0833, 2021). A site's number counts its element's sites in the structure's order.", "The remaining notes are on the crystal's structure and ground state.", "The gap in r²SCAN is typically 20 to 30% too narrow, by our tests."], "structure": {"cell": {"a": 5.449, "c": 6.925}, "sites": [["Sr", "1a", 0, 0, 0], ["Sr", "2d", "1/3", "2/3", 0.3419], ["Mg", "1b", 0, 0, 0.5], ["Si", "2d", "1/3", "2/3", 0.7775], ["O", "2d", "1/3", "2/3", 0.0075], ["O", "6i", 0.1733, 0.8267, 0.6841]], "relaxed_in": "r²SCAN", "starting_structure": "a calculated one from the Alexandria database"}, "values": {"sites": {"Sr1": {"Vzz_1e21_V_per_m2": -7.39, "asymmetry": 0.0, "isotope": "87Sr", "quadrupole_coupling_size_MHz": 54.5, "highest_NQR_line_MHz": 9.09}, "Sr2": {"Vzz_1e21_V_per_m2": -4.82, "asymmetry": 0.0, "isotope": "87Sr", "quadrupole_coupling_size_MHz": 35.5, "highest_NQR_line_MHz": 5.92}, "Mg": {"Vzz_1e21_V_per_m2": -0.44, "asymmetry": 0.0, "Vzz_axis": "along c", "isotope": "25Mg", "quadrupole_coupling_size_MHz": 2.13, "highest_NQR_line_MHz": 0.638}, "Si": {"Vzz_1e21_V_per_m2": -2.84, "asymmetry": 0.0}, "O1": {"Vzz_1e21_V_per_m2": 3.22, "asymmetry": 0.0, "isotope": "17O", "quadrupole_coupling_size_MHz": 1.99, "highest_NQR_line_MHz": 0.597}, "O2": {"Vzz_1e21_V_per_m2": 4.02, "asymmetry": 0.02, "isotope": "17O", "quadrupole_coupling_size_MHz": 2.49, "highest_NQR_line_MHz": 0.746}}}, "ground_state": {"method": "r²SCAN", "program": "dft", "energy_above_hull_meV_per_atom": 6, "magnetic_order": "none"}, "notes_on_the_results": {"notes": ["The remaining notes are on the crystal's structure and ground state.", "The crystal lies 6 meV per atom above another structure of this formula, one from the Materials Project in space group C2/c."]}, "run_times": {"this_property": ["r²SCAN single point with electric field gradients (14 atoms, 288 k-points): 7 s on 4 vCPUs (AMD EPYC)."]}}